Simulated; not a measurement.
{"formula": "NaBF4", "space_group": "Cmcm", "property": "relaxed structure and ground state", "method": {"name": "rVV10", "program": "VASP 6.6.1", "in_general": "The crystal is relaxed with density functional theory in VASP, a plane-wave PAW code, using rVV10, a nonlocal van der Waals functional, with spin. DFT starts from a learned potential's guess (PET-MAD or PET-OMat) where that lies near the starting structure, and from the starting structure too where the guess goes far. A few collinear magnetic orders are tried wherever a moment survives, and the relaxation keeps the starting symmetry unless such an order lowers it. All this is at 0 K, for perfectly ordered crystals, without zero-point energy, spin–orbit coupling or a Hubbard U. VASP gives the energies, forces and stresses, and our own optimiser moves the atoms and the cell, with the stress corrected for the finite cutoff."}, "values": {"volume_Å3_per_atom": 11.79, "density_g_per_cm3": 2.58, "formation_energy_eV_per_atom": -3.028, "band_gap_eV": 7.73, "least_direct_gap_eV": 8.0, "magnetic_order": "none"}, "structure": {"cell": {"a": 6.784, "b": 6.14, "c": 6.792}, "sites": [["Na", "4c", 0, 0.1486, 0.25], ["B", "4c", 0, 0.6509, 0.25], ["F", "8f", 0, 0.2131, 0.581], ["F", "8g", 0.1697, 0.5162, 0.25]], "relaxed_in": "rVV10", "starting_structure": "a measured one from the Crystallography Open Database", "before_relaxation": {"space_group": "Cmcm", "cell": {"a": 6.837, "b": 6.262, "c": 6.792}, "sites": [["Na", "4c", 0, 0.1552, 0.25], ["B", "4c", 0, 0.6608, 0.25], ["F", "8f", 0, 0.208, 0.5846], ["F", "8g", 0.1644, 0.5312, 0.25]]}}, "measured": ["Measured at an unlisted temperature: a = 6.837 Å, b = 6.262 Å and c = 6.792 Å (Brunton, Acta Crystallographica B, 1968; COD 9007507). The relaxed volume is 2.7% smaller. In the measured cell, the relaxed fractional coordinates put every atom within 0.11 Å of its measured place. One B atom's 4 nearest F in the measured crystal lie at a mean of 1.39 Å, and in the relaxed one the same atoms lie at a mean of 1.42 Å. Either the calculation or the measurement may be at fault, since published coordinates are often much less sure than the cell."], "notes_on_the_results": {"notes": ["Relaxed NaBF₄: space group Cmcm, 12 atoms in the primitive cell, 11.79 Å³ per atom, 2.58 g/cm³", "Neighbours: Na has 8 F at 2.28 to 2.53 Å. B has 4 F at 1.42 Å. F1 has 1 B at 1.42 Å and 2 Na at 2.28 and 2.50 Å. F2 has 1 B at 1.42 Å and 2 Na at 2.38 and 2.53 Å. The shortest Na–Na distance is 3.86 Å.", "Formation energy: −3.028 eV per atom, from bcc Na (space group Im-3m), α-rhombohedral B (space group R-3m) and F₂ molecules.", "Magnetism: no moments survive from a start with parallel spins.", "Band gap (rVV10): 7.73 eV, indirect, from the zone-boundary point k = (1, 0, 0) to Γ. The least direct gap is 8.00 eV, at Γ. Here k is in the reciprocal axes of the conventional cell."]}, "run_times": {"this_calculation": ["VASP, rVV10 single point, 2 runs (12 atoms): 39 s (144 k-points) and 45 s (32 k-points, spin-polarised, light settings) on 16 vCPUs (AMD EPYC).", "The learned potential PET-OMat, finite-difference Hessian to precondition DFT's relaxation (12 atoms): 9 s on 4 vCPUs (AMD EPYC).", "VASP, rVV10 relaxation (12 atoms, 32 k-points, 3 steps): 62 s on 16 vCPUs (AMD EPYC).", "VASP, rVV10 single point with band energies (12 atoms, 72 k-points, bands at 116 k-points): 80 s on 16 vCPUs (AMD EPYC).", "Together these used 61 vCPU-minutes."]}}